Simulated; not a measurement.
{"formula": "BaHgSe2", "space_group": "Pmc2_1", "property": "relaxed structure and formation energy", "method": {"name": "r²SCAN+rVV10", "program": "dft", "known_error": "On compounds with a large volume per atom in our tests, it missed measured formation enthalpies by 0.06 eV per atom and volumes by 1.7% on average. Its competing phases and elements may have used any of our builds. Put on one zero, their energies agreed within 0.13 meV per atom in nine of ten, but about one magnetic run in fifty ended in another state."}, "notes": ["A learned potential took the relaxation's first steps, and DFT finished it. No distortion of lower symmetry was looked for, except any that an order of spins or orbitals brings, so the crystal may be unstable against one.", "The values with spin–orbit coupling rest on a further run, with no atom moved. All the others leave it out.", "The hull is built from a list of measured and predicted phases of these elements, in the same method. Most of those were relaxed by a learned potential and then loosely by DFT, which in a few left the potential's cell as it was.", "A label such as Ba1 counts that element's sites, in the structure's order.", "The formation energy is relative to bcc Ba, solid Hg and trigonal Se.", "Our list of phases has no other structure of this formula, so none was compared.", "Without spin–orbit coupling, a narrow gap in r²SCAN+rVV10 of a compound of Sb, Te, Hg or Tl can be too wide as well as too narrow."], "structure": {"cell": {"a": 4.374, "b": 14.906, "c": 7.608}, "sites": [["Ba", "2a", 0, 0.1012, 0], ["Ba", "2a", 0, 0.3916, 0.3201], ["Hg", "2b", 0.5, 0.1433, 0.5066], ["Hg", "2b", 0.5, 0.3515, 0.8395], ["Se", "2a", 0, 0.2263, 0.621], ["Se", "2b", 0.5, 0.0164, 0.2755], ["Se", "2b", 0.5, 0.2603, 0.1116], ["Se", "2b", 0.5, 0.4701, 0.6113]], "relaxed_in": "r²SCAN+rVV10", "before_relaxation": {"source": "a measured one from the Crystallography Open Database", "space_group": "Pmc2_1", "cell": {"a": 4.358, "b": 14.881, "c": 7.59}, "sites": [["Ba", "2a", 0, 0.1017, 0], ["Ba", "2a", 0, 0.3917, 0.322], ["Hg", "2b", 0.5, 0.1423, 0.5058], ["Hg", "2b", 0.5, 0.3504, 0.8371], ["Se", "2a", 0, 0.2247, 0.6183], ["Se", "2b", 0.5, 0.0166, 0.2766], ["Se", "2b", 0.5, 0.2608, 0.1106], ["Se", "2b", 0.5, 0.4703, 0.612]]}}, "values": {"formation_energy_eV_per_atom": -1.364, "energy_above_hull_meV_per_atom": 0, "cohesive_energy_eV_per_atom": 3.46, "band_gap_eV": 1.16, "gap_is_direct": false, "least_direct_gap_eV": 1.2, "density_g_per_cm3": 6.64, "volume_Å3_per_atom": 31.01, "magnetic_order": "none", "formation_energy_with_spin_orbit_eV_per_atom": -1.37, "band_gap_with_spin_orbit_eV": 1.08, "least_direct_gap_with_spin_orbit_eV": 1.13, "dimensions_of_bonding": 3, "is_polar": true, "nearest_neighbours_Å": {"Hg–Se": 2.48, "Ba–Se": 3.28}, "neighbours": {"Ba1": "7 Se (4 at 3.28, 2 at 3.34 and 1 at 3.43 Å)", "Ba2": "7 Se at 3.33 to 3.40 Å", "Hg1": "4 Se (1 at 2.58, 2 at 2.66 and 1 at 3.14 Å) [HgSe₄, with angles of 84, 98, 111 and 124°; 1 more Se at 3.47 Å]", "Hg2": "5 Se (2 at 2.48, 2 at 3.32 and 1 at 3.37 Å, the nearest two 168° apart)", "Se1": "4 Hg (2 at 2.66 and 2 at 3.32 Å, the nearest two 111° apart) and 2 Ba at 3.36 and 3.43 Å", "Se2 and Se4": "2 Hg (1 at 2.48 to 2.58 and 1 at 3.14 to 3.37 Å) and 4 Ba at 3.28 to 3.40 Å", "Se3": "1 Hg at 2.48 Å and 4 Ba at 3.34 Å"}, "lowest_mixture_of_other_formulas": [{"formula": "Ba2HgSe3", "space_group": "Pnma", "share_of_atoms": 0.75, "formation_energy_eV_per_atom": -1.714, "structure_is_by_analogy": true}, {"formula": "HgSe", "space_group": "P3_221", "share_of_atoms": 0.25, "formation_energy_eV_per_atom": -0.254, "structure_is_from": "the Materials Project"}], "energy_above_that_mixture_meV_per_atom": -15}, "measured": ["Measured at 153 K: a = 4.358 Å, b = 14.881 Å and c = 7.590 Å (Li et al., Journal of the American Chemical Society, 2016; COD 4125072). The relaxed volume is 0.8% larger. In the measured cell, the relaxed fractional coordinates put every atom within 0.03 Å of its measured place.", "Measured: band gap 1.56 eV (optical diffuse reflectance spectroscopy).", "Measured: volume 30.76 Å³/atom (153 K, diffraction)."], "notes_on_the_results": {"notes": ["Through its 7 Se, each Ba shares faces with 2 Ba, edges with 3 Ba and 6 Hg, and corners with 7 Ba and 2 Hg. Through its 4 Se, Hg1 shares edges with 4 Ba and 1 Hg, and corners with 4 Ba and 6 Hg (Hg–Se–Hg 111 to 178°). Through its 5 Se, Hg2 shares edges with 8 Ba and 1 Hg, and corners with 6 Hg (Hg–Se–Hg 82 to 173°).", "The HgSe in the mixture lies 24 meV per atom below its usual form, which is in space group F-43m (COD 9000047).", "The relaxed crystal is itself among the listed phases, and the Materials Project or the COD lists a sample in its space group.", "No moments survive from a start with parallel spins.", "The band gap is indirect, from a point near k = (0.05, 0, 0) to the zone-boundary point k = (0, 0.5, 0). At their nearest, the two edges' k-points lie 0.22 Å⁻¹ apart. The least direct gap lies at the zone-boundary point k = (0, 0.5, 0). Here k is in the reciprocal axes of the conventional cell."]}, "run_times": {"relaxation_and_ground_state": ["r²SCAN+rVV10 single point, 2 runs (16 atoms): 21 s (12 k-points) and 39 s (24 k-points, spin-polarised) on 4 vCPUs (AMD EPYC).", "r²SCAN+rVV10 single point (16 atoms, 80 k-points): 28 s on 16 vCPUs (Intel Xeon).", "r²SCAN+rVV10 relaxation (16 atoms, 24 k-points, 6 steps): 22 s on 16 vCPUs (Intel Xeon).", "r²SCAN+rVV10 single point with band energies (16 atoms, 24 k-points, bands at 44 k-points): 23 s on 16 vCPUs (Intel Xeon).", "r²SCAN+rVV10 single point with band energies, 2 runs (16 atoms, 24 k-points): 22 s (bands at 8 k-points) and 46 s (bands at 7 k-points) on 4 vCPUs.", "r²SCAN+rVV10+SOC single point with band energies (16 atoms, 12 k-points, bands at 12 k-points): 89 s on 16 vCPUs (Intel Xeon).", "Together these used 52 vCPU-minutes."]}}